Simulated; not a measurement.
{"material": "Al0.67Sc0.33N with B on 16.7% of the cation sites, as a (0001) film at -2% biaxial strain", "wanted": "its permittivity, stiffness and piezoelectric constants", "series": ["Wurtzites with 8 B on cation sites, in a cell of 48 formula units, as a film at -2% strain: the host changes", "Al0.67Sc0.33N with n B on cation sites, in a cell of 48 formula units, as a film at -2% strain: the number n changes", "Al0.67Sc0.33N with 8 B on cation sites, in a cell of 48 formula units, as a film: the strain changes", "Al0.67Sc0.33N with 8 X on cation sites, in a cell of 48 formula units, as a film at -2% strain: the element X changes"], "method": "Plane-wave PAW DFT in our DFT code, at 0 K, in a neutral periodic cell of 48 formula units, Al24Sc16B8N48, with a smooth cutoff centred at 570 eV (510 in HSE06). Structures were searched with the learned potential PET-MAD, and relaxed on the forces of r²SCAN+rVV10. The cations are in one fixed quasi-random arrangement. The film is a bulk cell with no surfaces, whose plane is held at this strain from the same composition's stress-free wurtzite phase (positive is tensile). Its height is free. Values in r²SCAN, PBEsol and LDA are each relaxed again in that functional, on its own lattice. Gaps are between the last filled and the first empty level on four k-points that include Γ, after a search for lower electronic states, and HSE06's are on the r²SCAN+rVV10 structures. Optical permittivities and Born charges are by perturbation theory, on k-points that our DFT code refines. The ions' harmonic response, the stiffness and the Berry phases are by finite differences on the k-point (¼, ¼, ¼).", "definitions": "Permittivities are relative and at fixed strain, stiffnesses are at fixed field, and piezoelectric constants are the proper ones. All are those of one domain, with no part from moving walls, hopping defects or a change of phase. Axis 3 is c, from a cation to the anion that it bonds along c, and the tensors are averaged about it. d33f = e33/C33 and e31f = e31 − e33·C13/C33 are a clamped film's, kt² = e33²/(e33² + ε₀·ε33·C33), and the sound speed is the longitudinal one at open circuit. Stiffnesses are the slopes of the stress in the strained state, and C13 is that of σ3. The effective polar frequency is that at which one vibration with all the Born charges' strength would give the ions' part of the permittivity. The shifts are means along axis 3, for a field or a strain along it, and linearity is tested only there. Coordinations are Hoppe's effective ones.", "known_errors": ["Mean errors of r²SCAN+rVV10 against measurements at room temperature, with marks that were set beforehand: undoped wurtzites' stiffness, 5% on 15 values (mark 10%); undoped wurtzites' piezoelectric constants, 17% on 6 values (mark 20%); undoped wurtzites' static permittivity, 8% on 5 values (mark 15%); AlScN's stiffness, 5% on 14 values (mark 10%) and 8% on 6 changes with doping (mark 50%); AlScN's piezoelectric constants e, 10% on 11 values (mark 20%) and 22% on 2 changes with doping (mark 50%); AlScN's piezoelectric constants d, 13% on 7 values (mark 30%); d33 in wurtzite alloys other than AlScN, 57% on 4 values (mark 30%), which misses; their gain in d33, 37% on 6 changes with doping (mark 50%); AlN alloys' coupling, 36% on 7 values (mark 30%) and 65% on 2 changes with doping (mark 50%), which misses; AlN alloys' sound speed, 6% on 5 values (mark 7%) and 20% on 3 changes with doping (mark 50%); AlN alloys' static permittivity, 19% on 8 values (mark 20%); wurtzites' optical permittivity, 12% on 11 values (mark 10%) and 37% on 5 changes with doping (mark 50%), which misses.", "For AlN and its alloys alone, the sizes were off by these amounts: static permittivity −35 to +15% (9 values); constants e −13 to +24% (14 values); constants d −22 to +28% (9 values); coupling −4 to +94% (7 values); stiffness −16 to +14% (19 values); optical permittivity −6 to −3% (3 values).", "Most alloys' measured values are films' or resonators', and laboratories differ by up to about half, so that error may not all be the method's. Strained films, GaN's piezoelectric constants and hosts other than AlN, GaN and ZnO weren't checked against measurements.", "Against denser k-meshes, in three alloys, the semilocal permittivities, stiffnesses and e33 moved by 0.2% at most, and the shears' e by under 2%.", "In 8 polar cells VASP, along our DFT code's patterns of shifts, differed on average by 12.6% in the ions' part of ε33, 1.2% in e33 and 0.3% in C33.", "In 12 nitride alloys, the standard deviation between two or three quasi-random arrangements was 0 to 8% in e33, 1 to 12% in d33f and 0 to 5% in ε33."], "phases": {"wurtzite": {"static_permittivity_33": {"r²SCAN+rVV10": 15.5, "r²SCAN": 15.66, "PBEsol": 16.77, "LDA": 16.19}, "static_permittivity_11": {"r²SCAN+rVV10": 11.05, "r²SCAN": 11.04, "PBEsol": 11.55, "LDA": 11.35}, "optical_permittivity_33": {"r²SCAN+rVV10": 5.36, "r²SCAN": 5.34, "PBEsol": 5.92, "LDA": 5.89}, "optical_permittivity_11": {"r²SCAN+rVV10": 5.31, "r²SCAN": 5.28, "PBEsol": 5.81, "LDA": 5.79}, "e33_C_per_m2": {"r²SCAN+rVV10": 1.77, "r²SCAN": 1.62, "PBEsol": 1.92, "LDA": 2.13}, "e31_C_per_m2": {"r²SCAN+rVV10": -0.71, "r²SCAN": -0.69, "PBEsol": -0.81, "LDA": -0.83}, "e15_C_per_m2": {"r²SCAN+rVV10": -0.34, "r²SCAN": -0.33, "PBEsol": -0.34, "LDA": -0.35}, "d33f_pm_per_V": {"r²SCAN+rVV10": 7.13, "r²SCAN": 6.56, "PBEsol": 8.57, "LDA": 9.16}, "e31f_C_per_m2": {"r²SCAN+rVV10": -1.62, "r²SCAN": -1.51, "PBEsol": -1.92, "LDA": -2.1}, "thickness_coupling_kt2_percent": {"r²SCAN+rVV10": 8.4, "r²SCAN": 7.1, "PBEsol": 10.0, "LDA": 12.0}, "C33_GPa": {"r²SCAN+rVV10": 248, "r²SCAN": 247, "PBEsol": 225, "LDA": 232}, "C11_GPa": {"r²SCAN+rVV10": 303, "r²SCAN": 304, "PBEsol": 294, "LDA": 306}, "C12_GPa": {"r²SCAN+rVV10": 168, "r²SCAN": 166, "PBEsol": 164, "LDA": 174}, "C13_GPa": {"r²SCAN+rVV10": 128, "r²SCAN": 124, "PBEsol": 129, "LDA": 139}, "C44_GPa": {"r²SCAN+rVV10": 82, "r²SCAN": 83, "PBEsol": 79, "LDA": 83}, "sound_speed_along_c_km_per_s": {"r²SCAN+rVV10": 8.86, "r²SCAN": 8.81, "PBEsol": 8.5, "LDA": 8.64}, "gap_eV": {"r²SCAN+rVV10": 2.53, "r²SCAN": 2.51, "PBEsol": 2.27, "LDA": 2.25, "HSE06": 3.38}, "lattice_constants_A": {"r²SCAN+rVV10": [3.154, 4.955], "r²SCAN": [3.156, 4.97], "PBEsol": [3.158, 4.934], "LDA": [3.135, 4.884]}, "what_explains_them_in_r²SCAN+rVV10": {"c_over_a": 1.571, "mean_u": 0.3994, "least_and_most_buckling_of_a_column_A": [-0.13, 0.8], "volume_per_cation_site_A3": 21.34, "density_g_per_cm3": 3.446, "by_element": {"Al": {"coordination": 4.0, "bond_A": 1.884, "bader_charge_e": 2.49, "born_charge_11_33_e": [2.63, 2.76], "shift_against_N_pm_per_MV_per_cm": 0.31, "shift_against_N_pm_per_percent_of_strain": 0.88}, "Sc": {"coordination": 4.0, "bond_A": 2.074, "bader_charge_e": 1.88, "born_charge_11_33_e": [3.21, 3.32], "shift_against_N_pm_per_MV_per_cm": 0.61, "shift_against_N_pm_per_percent_of_strain": 1.64}, "B": {"coordination": 3.2, "bond_A": 1.533, "bader_charge_e": 2.24, "born_charge_11_33_e": [2.52, 2.17], "shift_against_N_pm_per_MV_per_cm": 0.23, "shift_against_N_pm_per_percent_of_strain": 0.11}, "N": {"coordination": 2.8, "bond_A": 1.773, "bader_charge_e": -2.25, "born_charge_11_33_e": [-2.81, -2.85]}}, "mean_stress_in_the_plane_GPa": -6.3, "effective_polar_frequency_11_33_per_cm": [596, 452], "ions'_part_of_the_permittivity_33": {"linear": 10.13, "between fields of ±1 MV/cm": 10.11}, "with_the_ions_clamped": {"e33_C_per_m2": -0.55, "C33_GPa": 410}, "ions'_part_of_e33_C_per_m2": {"linear": 2.32, "between strains of ±0.5%": 2.32}}}}, "changes": {"from": "Al0.67Sc0.33N with B on 16.7% of the cation sites, as a (0001) film at 0% biaxial strain", "the wurtzite phase's static permittivity along c": {"r²SCAN+rVV10": -1.01, "r²SCAN": -0.89, "PBEsol": -1.27, "LDA": -1.55, "methods_agree_on_the_sign": "yes"}, "the wurtzite phase's e33, in C/m²": {"r²SCAN+rVV10": -0.73, "r²SCAN": -0.76, "PBEsol": -0.79, "LDA": -0.75, "methods_agree_on_the_sign": "yes"}, "the wurtzite phase's d33 with its plane clamped, in pm/V": {"r²SCAN+rVV10": -5.05, "r²SCAN": -4.94, "PBEsol": -6.22, "LDA": -6.25, "methods_agree_on_the_sign": "yes"}, "the wurtzite phase's thickness coupling kt², in %": {"r²SCAN+rVV10": -8.8, "r²SCAN": -8.6, "PBEsol": -10.1, "LDA": -10.1, "methods_agree_on_the_sign": "yes"}, "the wurtzite phase's C33, in GPa": {"r²SCAN+rVV10": 43, "r²SCAN": 40, "PBEsol": 42, "LDA": 45, "methods_agree_on_the_sign": "yes"}}, "r²SCAN+rVV10_structure_of_the_wurtzite_phase": {"cell_A": [[9.461, 0.0, 0.0], [0.0, 10.925, 0.0], [0.0, 0.0, 9.909]], "fractional_positions": {"Al": "0.0004 0.0151 0.0003; 0.1725 0.2461 0.0087; 0.0045 0.1701 0.2587; 0.9937 0.0217 0.5119; 0.9896 0.1900 0.7526; 0.1575 0.9280 0.2590; 0.9862 0.4929 0.5212; 0.9950 0.6648 0.7244; 0.1646 0.9274 0.7543; 0.3387 0.1681 0.2752; 0.5165 0.4128 0.2528; 0.5166 0.2512 0.5011; 0.3446 0.5024 0.0238; 0.5129 0.7384 0.9966; 0.5286 0.9173 0.2676; 0.5258 0.7432 0.5213; 0.5145 0.9022 0.7458; 0.8267 0.2498 0.9968; 0.6765 0.1663 0.2663; 0.8281 0.2618 0.5090; 0.6708 0.1610 0.7382; 0.8445 0.9251 0.2722; 0.6804 0.4978 0.5177; 0.8415 0.9156 0.7384", "Sc": "0.1552 0.4215 0.2214; 0.0005 0.4859 0.9362; 0.1525 0.7543 0.0061; 0.1390 0.7562 0.4860; 0.3450 0.0014 0.0018; 0.5033 0.2545 0.9947; 0.3494 0.9902 0.4870; 0.3210 0.1728 0.7110; 0.4970 0.4271 0.7466; 0.3462 0.6858 0.2478; 0.3271 0.4918 0.4728; 0.3205 0.6625 0.7496; 0.6797 0.9941 0.0031; 0.8374 0.4253 0.2401; 0.8309 0.7431 0.9843; 0.6984 0.6656 0.2614", "B": "0.1072 0.2814 0.5121; 0.1577 0.4186 0.6957; 0.9968 0.6858 0.2122; 0.6878 0.9630 0.5203; 0.7787 0.4025 0.7760; 0.6533 0.4990 0.9935; 0.8150 0.6972 0.5569; 0.6695 0.6515 0.7692", "N": "0.9991 0.0095 0.1945; 0.1748 0.2293 0.1973; 0.0049 0.1893 0.4550; 0.1323 0.4003 0.4415; 0.0028 0.0215 0.6990; 0.1339 0.2821 0.6625; 0.0007 0.1845 0.9406; 0.1838 0.4133 0.0010; 0.9881 0.5534 0.1897; 0.1373 0.7532 0.2270; 0.9566 0.6592 0.5208; 0.1439 0.9358 0.4441; 0.0298 0.4906 0.7139; 0.1522 0.7667 0.7004; 0.0005 0.6643 0.9138; 0.1603 0.9320 0.9455; 0.3468 0.9899 0.2299; 0.5057 0.2456 0.2077; 0.3475 0.1740 0.4647; 0.5240 0.4192 0.4485; 0.3442 0.9812 0.6984; 0.5138 0.2511 0.6939; 0.3241 0.1734 0.9260; 0.5091 0.4380 0.9546; 0.3500 0.5003 0.2250; 0.5339 0.7630 0.1865; 0.3490 0.6847 0.4602; 0.5543 0.9059 0.4605; 0.2970 0.4770 0.6856; 0.5297 0.7208 0.7104; 0.3382 0.6649 0.9722; 0.5137 0.8967 0.9319; 0.6811 0.0041 0.2090; 0.8403 0.2441 0.1860; 0.6785 0.1759 0.4509; 0.8320 0.4203 0.4477; 0.6752 0.9923 0.6751; 0.8205 0.2782 0.7049; 0.6766 0.1623 0.9272; 0.7858 0.4118 0.9269; 0.6605 0.5000 0.1575; 0.8699 0.7646 0.1975; 0.6916 0.6632 0.4735; 0.8275 0.9425 0.4617; 0.6978 0.5040 0.7065; 0.8050 0.7346 0.7059; 0.6593 0.6353 0.9271; 0.8557 0.9207 0.9262"}}, "run_times": ["one phase's search with PET-MAD, and its r²SCAN+rVV10 relaxations in our DFT code, 2 runs (96 atoms): 191 to 359 s each on 8 vCPUs (AMD EPYC).", "one phase's r²SCAN+rVV10 relaxations in our DFT code as a clamped film, with starts and steps from PET-MAD (96 atoms): 185 s on 8 vCPUs (AMD EPYC).", "r²SCAN+rVV10 relaxations and responses to fields and strains, for 1 phase, in our DFT code (96 atoms): 718 s on 16 vCPUs (AMD EPYC).", "the phases relaxed again in r²SCAN, in our DFT code, with steps from PET-MAD (96 atoms): 64 s on 8 vCPUs (AMD EPYC).", "r²SCAN relaxations and responses to fields and strains, for 1 phase, in our DFT code (96 atoms): 478 s on 16 vCPUs (AMD EPYC).", "the phases relaxed again in PBEsol, in our DFT code, with steps from PET-MAD (96 atoms): 110 s on 8 vCPUs (AMD EPYC).", "PBEsol relaxations and responses to fields and strains, for 1 phase, in our DFT code (96 atoms): 369 s on 16 vCPUs (AMD EPYC).", "the phases relaxed again in LDA, in our DFT code, with steps from PET-MAD (96 atoms): 99 s on 8 vCPUs (AMD EPYC).", "LDA relaxations and responses to fields and strains, for 1 phase, in our DFT code (96 atoms): 286 s on 16 vCPUs (AMD EPYC).", "HSE06 single points in our DFT code, with a search for lower electronic states (96 atoms): 11 s on one H200."]}